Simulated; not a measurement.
{"formula": "NbO(AsO4)", "space_group": "P4/n", "property": "point defect", "of": {"defect": "W on Nb's site"}, "method": {"name": "r²SCAN supercell at one k-point, searched from several starting structures in PBEsol, relaxed in VASP, given its energies by single points in our DFT code, corrected for its size, and set against HSE06's band edges", "program": "VASP 6.6.1 for the supercells' structures, with our DFT code for their energies, our DFT code for the band edges and the permittivity, and pydefect 0.10.1 for the correction", "known_error": "Twenty donors' levels were 0.15 eV from measured ones on average, but the seven deeper than 0.1 eV were 0.4 off and the worst 1.4; formation energies were 0.5 eV off for Schottky and Frenkel pairs, nearly all in halides, and a like calculation of neutral oxygen vacancies was 0.8 eV off. All those tests but the oxygen vacancies' had VASP's energies for the supercells, and not our DFT code's. The cells weren't relaxed again in our DFT code, which would usually change the energies only slightly. A capture's relaxation and emission peak are more sensitive to that."}, "notes": ["Charges from +1 to −1 were calculated, in a supercell of 84 atoms whose images lie 10.1 Å apart. There, at one mean-value k-point, away from Γ, VASP relaxed twelve defect structures with PBEsol, and then, with r²SCAN, the best at each charge that the defect held. A relaxation stops, often at its first step in the second functional, once it is predicted to gain under 4 meV more in the first or 8 meV in the second, and that gain is counted. One that runs out of steps may have up to 50 meV left. The size correction (after Kumagai and Oba) uses a static permittivity of 7.8 to 16.2 by axis.", "Each charge's spin was chosen at a k-point that splits degenerate levels, and in PBEsol unless another came close there, so a higher one may be the true one. Only the nearest neighbours are listed, so longer bonds may be left out. In such a compound of Nb, HSE06's gap may be too wide as well as too narrow, and the levels' depths err with it. The edges' error also passes into the formation energies of charged states, and of those with a shallow or localised carrier.", "Spin–orbit coupling is left out, though it is strong in the 5d shell of W, so any level or spin that involves that shell is less sure.", "The remaining notes are on the crystal's structure and ground state.", "In a wide-gap oxide of Ti, V, Nb, Ta, Mo or W, the gap in r²SCAN is typically 0 to 15% below the measured edge of absorption, by our tests."], "values": {"host_band_gap_eV": 4.83, "stable_charges": [1, -1], "further_charges_may_be_stable": true, "transition_levels": [{"charges": "+1/-1", "above_valence_band_eV": 3.71, "below_conduction_band_eV": 1.13}], "formation_energy_with_fermi_level_at_valence_band_top_eV": {"+1": -2.7, "0": 1.05, "-1": 4.72}, "formation_energy_with_fermi_level_in_mid_gap_eV": -0.28, "growth_for_these_energies": {"favours_the_defect": "most", "chemical_potentials_from_elements_at_0_K_eV": {"W": -5.94, "Nb": -7.76}, "in_equilibrium_with": ["solid AsO₂ from the Materials Project", "solid WO₃ from the Materials Project"]}, "capture_of_a_carrier": {"charge_before": -1, "captures": "hole", "zero_phonon_line_eV": 3.67, "relaxation_energy_eV": 1.75, "mean_phonon_energy_meV": 58, "huang_rhys_factor": null, "classical_barrier_to_nonradiative_capture_eV": 0.52, "emission_peak_if_radiative_eV": 1.91, "emission_width_at_300_K_eV": 0.83}}, "structure": {"origin_choice": 2, "cell": {"a": 6.569, "c": 4.083}, "sites": [["Nb", "2c", 0.25, 0.25, 0.2932], ["As", "2a", 0.25, 0.75, 0], ["O", "2c", 0.25, 0.25, 0.7257], ["O", "8g", 0.0464, 0.6974, 0.7675]], "relaxed_in": "r²SCAN", "starting_structure": "a calculated one, made by putting other elements into a structure from the Materials Project or the Crystallography Open Database and relaxing it with the learned potential PET-OMat"}, "ground_state": {"method": "r²SCAN", "program": "our DFT code", "energy_above_hull_meV_per_atom": 0, "magnetic_order": "none"}, "notes_on_the_results": {"notes": ["Aligned by the mean electrostatic potential, HSE06's valence-band top lies 0.76 eV below r²SCAN's, and its conduction-band bottom 0.46 eV above r²SCAN's, whose gap is 3.61 eV with the supercell's settings. Unless it is said below, a deep level stays put while those edges move, so its depth changes by that edge's shift.", "The formation energies and levels are from single points in our DFT code with r²SCAN, at the same k-point, on the structures that VASP relaxed: the perfect cell's and the defect's at charges of +1, 0 and −1. The elements' energies are our DFT code's too, as the chemical potentials are. The structures, the spins, the orbitals that decide which states count and the relaxation that follows a capture are VASP's. So are r²SCAN's own gap and band edges above, and the energy by which the perfect crystal traps a carrier, which therefore compares only roughly with the energies here.", "The level (+1/−1) takes more than one electron at once, but there the charge 0 lies 0.04 eV higher, so near that a negative U isn't shown.", "At a charge of +1, it has 5 O at 1.73 to 1.93 Å, where Nb had 5 O at 1.77 to 1.99 Å. At a charge of −1, it has 5 O at 1.72 to 2.01 Å, where Nb had 5 O at 1.77 to 1.99 Å.", "At a charge of −1 the defect can capture a hole from the valence-band top, which frees 3.67 eV. The atoms then move, and give 1.75 eV to phonons, so the emission peaks at 1.91 eV. Of that relaxation, 0.21 eV is the correction for the cell's size, mostly for the ions' polarisation beyond it. The motion and its forces are only those within the cell. By the forces that set off that motion, the phonons' mean energy is 58 meV, and so the Huang–Rhys factor is 30. That makes the band 0.75 eV wide at half its height in the cold, and 0.83 eV at 300 K. The two states' parabolas cross 0.52 eV up, which is the classical barrier to capture without light. Any error in HSE06's gap passes into these energies. This capture is at the level (0/−1), 3.67 eV above the valence-band top and 1.17 eV below the conduction-band bottom. That isn't among the levels above, since the state at a charge of 0 misses being stable by 0.04 eV where it comes nearest. In that state, with one unpaired electron and 70% of the atoms' spin on one W, it has 5 O at 1.73 to 1.99 Å, where Nb had 5 O at 1.77 to 1.99 Å. Stiff modes rule the phonons' mean energy, and far softer ones may rule the atoms' motion, so that Huang–Rhys factor can't be trusted. This isn't the light of a transition within W's own d or f shells, which wasn't calculated. The hole is taken from its band's edge, though by this method it first traps itself in this crystal, by 0.60 eV, which would lower the zero-phonon line by as much. In our tests in GaN, this method's emission peaks were 0.15 to 0.9 eV too low.", "Where W has a partly filled d or f shell, its levels are less sure, since r²SCAN misplaces such a shell. At a charge of −1 the extra electrons spread widely from each of the search's usual starting structures that settled in PBEsol, whose conduction band lies too low. So four distorted starting structures were relaxed again at a k-point where that band lies 0.44 eV higher. The lowest structure that kept those electrons localised was relaxed in r²SCAN at the usual k-point, and kept them there too.", "O₂ is taken as no richer than at 1000 K and 1 bar, and all else is at 0 K. With the Fermi level less than 2.70 eV above the valence-band top, or less than 0.12 eV below the conduction-band bottom, its energy is below zero, so it would form until it had pushed the Fermi level back."]}, "run_times": {"this_property": ["Our DFT code, r²SCAN single point, 5 runs: from 6 s (14 atoms, 48 k-points) to 3.0 min (84 atoms, 1 k-point, spin-polarised) on 4 vCPUs, summing to 5.3 min.", "Our DFT code, HSE06 single point with band energies (14 atoms, 45 k-points, bands at 2 k-points): 24 s on 16 vCPUs (Intel Xeon).", "Our DFT code, r²SCAN single point with band energies (14 atoms, 128 k-points, bands at 4 k-points): 11 s on 4 vCPUs (Intel Xeon).", "Our DFT code, r²SCAN DFPT Γ-point phonons, permittivity and Born charges with their ground state (14 atoms, 48 k-points, further k-points of its own for the field's response): 87 s on 4 vCPUs (AMD EPYC).", "pydefect, finite-size charge corrections, 15 runs: 2 to 4 s each on 4 vCPUs, summing to 43 s.", "Its runs, timed or not, include those on the perfect crystal, and any on an element, but not those behind its hull of competing phases."]}}